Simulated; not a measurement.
{"formula": "SbSiSe3", "space_group": "R-3", "property": "surface energy and band edges", "of": {"face": "(1 0 -1 7)", "termination": "Se, with Se (out of SiSe) at 0.85 Å, Si (out of SiSe) at 1.47 Å, SbSe at 1.66 Å and Se at 2.60 Å beneath it as cut"}, "method": {"name": "r²SCAN+rVV10 on a slab, with HSE06 for the band edges that are marked so", "program": "dft", "known_error": "In our tests on ten faces, ionisation energies were on average 0.4 eV off in HSE06 and 0.8 in r²SCAN, and up to 1.1 and 1.7 too low (MgO), and seven faces' affinities 0.3 and 0.4 eV off on average, and up to 0.9 and 1.2; the surface energy is untested."}, "notes": ["Layers, chains or molecules can stay where the learned potential left them, with forces under the limit, so the outer atoms' moves are unsure.", "The cut isn't flat, but goes round some atoms.", "The cut breaks 3.9 Sb–Se (2.91 to 2.92 Å) bonds per nm², for the two new faces together.", "The slab is bare and stoichiometric. A learned potential (PET-OMat) chose its cut and starting positions, from which r²SCAN+rVV10 relaxed it, with its middle held. A reconstruction may have been missed.", "The values leave out spin–orbit coupling.", "The remaining notes are on the crystal's structure and ground state.", "Without spin–orbit coupling, a narrow gap in r²SCAN+rVV10 of a compound of Sb, Te, Hg or Tl can be too wide as well as too narrow."], "values": {"surface_energy_J_per_m2": 0.27, "ionisation_energy_eV": 5.09, "electron_affinity_eV": 4.36, "ionisation_energy_hse06_eV": 5.25, "electron_affinity_hse06_eV": 4.28, "gap_at_face_eV": 0.73, "tensile_surface_stress_averaged_over_directions_N_per_m": 0.3, "outer_atoms_move_out_from_slab_middle_A": {"Se": 0.0}}, "structure": {"cell": {"a": 6.701, "c": 20.375}, "sites": [["Sb", "6c", 0, 0, 0.1663], ["Si", "6c", 0, 0, 0.4439], ["Se", "18f", 0.0004, 0.3259, 0.5902]], "relaxed_in": "r²SCAN+rVV10", "starting_structure": "a guess, made by putting other elements into a known structure and scaling its cell", "slab": {"atoms": 70, "thickness_A": 18.2, "surface_cell": {"a": 6.7, "b": 15.51, "gamma": 102.5}}}, "ground_state": {"method": "r²SCAN+rVV10", "program": "dft", "energy_above_hull_meV_per_atom": 24, "magnetic_order": "none"}, "run_times": {"this_property": ["The learned potential PET-OMat, first guess at the structure, which DFT may not use (10 atoms): 8 s on 4 vCPUs (Intel Xeon).", "The learned potential PET-OMat, screening and relaxations of candidate slabs, 3 runs (at most 128 atoms): from 48 s (1 face) to 2.9 min (14 faces) on 16 vCPUs, summing to 5.5 min.", "r²SCAN+rVV10 relaxation in a fixed cell, 6 runs (cell with vacuum): from 10 s (20 atoms, 16 k-points, 4 steps) to 2.2 min (70 atoms, 8 k-points, 6 steps) on 16 vCPUs (AMD EPYC), summing to 5.4 min.", "r²SCAN+rVV10 single point, 9 runs: from 8 s (20 atoms, 25 k-points, cell with vacuum) to 62 s (70 atoms, 10 k-points, cell with vacuum) on 16 vCPUs (AMD EPYC), summing to 4.5 min.", "r²SCAN+rVV10 single point, 3 runs: from 11 s (10 atoms, 5×5×5 k-mesh) to 23 s (10 atoms, 135 k-points) on 4 vCPUs (AMD EPYC), summing to 49 s.", "r²SCAN+rVV10 single point with band energies, 3 runs (cell with vacuum): from 25 s (30 atoms, 25 k-points, bands at 8 k-points) to 2.1 min (70 atoms, 10 k-points, bands at 17 k-points) on 16 vCPUs (AMD EPYC), summing to 4.2 min.", "r²SCAN+rVV10 single point with band energies, 2 runs (10 atoms, bands at 1 k-point): 7 s (81 k-points) and 9 s (4×4×4 k-mesh) on 4 vCPUs (AMD EPYC).", "HSE06 single point with band energies (10 atoms, 4×4×4 k-mesh, bands at 1 k-point): 37 s on 16 vCPUs (AMD EPYC).", "HSE06 single point, 2 runs (cell with vacuum): 4.0 min (20 atoms, 9 k-points) and 23 min (30 atoms, 6 k-points) on 16 vCPUs (AMD EPYC).", "HSE06 single point (50 atoms, 6 k-points, cell with vacuum): 3.6 h on 32 vCPUs (AMD EPYC).", "Together these used 127 vCPU-hours.", "These runs were for 3 cuts of its faces together."]}}